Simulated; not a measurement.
{"formula": "CaMg(AsO4)F", "space_group": "C2/c", "property": "point defect", "of": {"defect": "Mn on Mg's site"}, "method": {"name": "r²SCAN supercell at one k-point, searched from several starting structures in PBEsol, corrected for its size, and set against HSE06's band edges", "program": "VASP 6.6.1, with our DFT code for the band edges and the permittivity, and pydefect 0.10.1 for the correction", "known_error": "Twenty-nine levels of Ti to Cu, nearly all in tetrahedral semiconductors, were 0.2 eV from measured ones on average, but both in gaps of over 3.5 eV were 0.8 too high; formation energies were 0.5 eV off for Schottky and Frenkel pairs, nearly all in halides, and a like calculation of neutral oxygen vacancies was 0.8 eV off."}, "notes": ["Charges from +3 to −1 were calculated, in a supercell of 80 atoms whose images lie 10.0 Å apart. There, at one mean-value k-point, away from Γ, VASP relaxed 27 defect structures with PBEsol, and then, with r²SCAN, the best at each charge that the defect held. A relaxation stops, often at its first step in the second functional, once it is predicted to gain under 4 meV more in the first or 8 meV in the second, and that gain is counted. One that runs out of steps may have up to 50 meV left. The size correction (after Kumagai and Oba) uses a static permittivity of 7.9 to 15.1 by axis.", "Where Mn has a partly filled d or f shell, its levels are less sure, since r²SCAN misplaces such a shell.", "The remaining notes are on the crystal's structure and ground state.", "The gap in r²SCAN is typically 20 to 30% too narrow, by our tests."], "caution": "Some of these results are doubtful; see the notes after them.", "structure": {"cell": {"a": 6.698, "b": 8.944, "c": 7.066, "beta": 113.42}, "sites": [["Ca", "4e", 0, 0.3322, 0.25], ["Mg", "4a", 0, 0, 0], ["As", "4e", 0, 0.6787, 0.25], ["O", "8f", 0.1133, 0.2151, 0.6203], ["O", "8f", 0.179, 0.438, 0.9231], ["F", "4e", 0, 0.0818, 0.25]], "relaxed_in": "r²SCAN", "starting_structure": "a measured one from the Crystallography Open Database"}, "values": {"host_band_gap_eV": 6.32, "stable_charges": [2, 1, 0], "transition_levels": [{"charges": "+2/+1", "above_valence_band_eV": 1.8, "below_conduction_band_eV": 4.51}, {"charges": "+1/0", "above_valence_band_eV": 3.06, "below_conduction_band_eV": 3.25}], "formation_energy_with_fermi_level_at_valence_band_top_eV": {"+2": -4.56, "+1": -2.76, "0": 0.31}, "formation_energy_with_fermi_level_in_mid_gap_eV": 0.31, "growth_for_these_energies": {"favours_the_defect": "most", "chemical_potentials_from_elements_at_0_K_eV": {"Mn": -2.58, "Mg": -4.98}, "in_equilibrium_with": ["solid CaF₂ from the Materials Project", "solid Ca₅(AsO₄)₃F from the Materials Project", "solid As₂O₃ from the Materials Project", "solid Mn₅O₈ from the Materials Project", "solid CaMnO(AsO₄) from our own calculations"]}, "unpaired_electrons": {"+2": 3, "+1": 4, "0": 5}, "capture_of_a_carrier": {"charge_before": 1, "captures": "electron", "zero_phonon_line_eV": 3.25, "relaxation_energy_eV": 1.43, "mean_phonon_energy_meV": 71, "huang_rhys_factor": 20.1, "classical_barrier_to_nonradiative_capture_eV": 0.58, "emission_peak_if_radiative_eV": 1.83, "emission_width_at_300_K_eV": 0.8}}, "ground_state": {"method": "r²SCAN", "program": "our DFT code", "energy_above_hull_meV_per_atom": 0, "magnetic_order": "none"}, "notes_on_the_results": {"notes": ["Aligned by the mean electrostatic potential, HSE06's valence-band top lies 0.83 eV below r²SCAN's, and its conduction-band bottom 0.39 eV above r²SCAN's, whose gap is 5.10 eV with the supercell's settings. Unless it is said below, a deep level stays put while those edges move, so its depth changes by that edge's shift.", "At a charge of +2, with three unpaired electrons and 95% of the atoms' spin on one Mn, it has 2 F at 1.83 Å and 4 O at 1.89 to 1.92 Å, where Mg had 2 F at 1.91 Å and 4 O at 2.07 to 2.12 Å. At a charge of +1, with four unpaired electrons and 95% of the atoms' spin on one Mn, it has 4 O at 1.92 to 2.07 Å and 2 F at 1.97 Å, where Mg had 2 F at 1.91 Å and 4 O at 2.07 to 2.12 Å. At a charge of 0, with five unpaired electrons and 95% of the atoms' spin on one Mn, it has 2 F at 2.02 Å and 4 O at 2.13 to 2.18 Å, where Mg had 2 F at 1.91 Å and 4 O at 2.07 to 2.12 Å.", "At a charge of +1 the defect can capture an electron from the conduction-band bottom, which frees 3.25 eV. The atoms then move, by 2.7 amu^½ Å in mass-weighted distance, and give 1.43 eV to phonons, so the emission peaks at 1.83 eV. Of that relaxation, 0.49 eV is the correction for the cell's size, mostly for the ions' polarisation beyond it. The motion and its forces are only those within the cell. By the forces that set off that motion, the phonons' mean energy is 71 meV, and so the Huang–Rhys factor is 20. That makes the band 0.75 eV wide at half its height in the cold, and 0.80 eV at 300 K. The two states' parabolas cross 0.58 eV up, which is the classical barrier to capture without light. Any error in HSE06's gap passes into these energies. Stiff modes rule the phonons' mean energy, so the Huang–Rhys factor is a lower bound. This isn't the light of a transition within Mn's own d or f shells, which wasn't calculated. The electron is taken from its band's edge, though by this method it first traps itself in this crystal, by 0.97 eV, which would lower the zero-phonon line by as much. In our tests in GaN, this method's emission peaks were 0.15 to 0.9 eV too low.", "With the Fermi level at the valence-band top, the formation energy is −2.26 eV at a charge of +3 and 9.00 eV at −1. By these runs those charges are never stable, and in a larger cell the defect may not keep them.", "F₂ and O₂ are taken as no richer than at 1000 K and 1 bar, and all else is at 0 K. With the Fermi level less than 2.76 eV above the valence-band top its energy is below zero, so it would form until it had pushed the Fermi level back.", "Only the nearest neighbours are listed, so longer bonds may be left out. HSE06 often makes so wide a gap too narrow, by a few tenths of an eV or, in the widest, by over 2 eV, so levels may lie further from one edge or both than is given, and one just inside the true gap may be missed. The edges' error also passes into the formation energies of charged states, and of those with a shallow or localised carrier."]}, "run_times": {"this_property": ["Our DFT code, r²SCAN single point (16 atoms, 48 k-points): 9 s on 4 vCPUs (AMD EPYC).", "Our DFT code, HSE06 single point (16 atoms, 30 k-points): 32 s on 16 vCPUs (AMD EPYC).", "Our DFT code, r²SCAN single point with band energies (16 atoms, 120 k-points, bands at 4 k-points): 16 s on 4 vCPUs (AMD EPYC).", "Our DFT code, r²SCAN DFPT Γ-point phonons, permittivity and Born charges with their ground state (16 atoms, 48 k-points, further k-points of its own for the field's response): 23 s on 16 vCPUs (AMD EPYC).", "pydefect, finite-size charge corrections, 28 runs: 2 to 4 s each on 4 vCPUs, summing to 62 s.", "Its runs, timed or not, include those on the perfect crystal, and any on an element, but not those behind its hull of competing phases."]}}